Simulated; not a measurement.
{"formula": "Y3C", "space_group": "Immm", "property": "surface energy and work function", "of": {"face": "(0 1 3)", "termination": "half a plane of Y, with half a plane of Y at 0.17 Å, half a plane of C at 1.51 Å, half a plane of Y at 2.85 Å, half a plane of Y at 3.02 Å and Y at 3.18 Å beneath it as cut"}, "method": {"name": "r²SCAN+rVV10 on a slab", "program": "dft", "known_error": "In our r²SCAN tests on four faces of Fe and Ni, work functions were 0.25 to 1.0 eV too low, and Fe's mean surface energy matched measurement; other magnets' are untested."}, "notes": ["The slab was started in the crystal's magnetic order, and no other was tried at the face.", "The surface stress is rough: in our test on one face of a metal, it went from 0.8 to 1.9 N/m with the mesh and the thickness.", "Layers, chains or molecules can stay where the learned potential left them, with forces under the limit, so the outer atoms' moves are unsure.", "The cut isn't flat, but goes round some atoms.", "The cut breaks 11.7 Y–Y (3.52 Å) and 2.9 Y–C (2.51 Å) bonds per nm², for the two new faces together.", "The slab is bare and stoichiometric. A learned potential (PET-OMat) chose its cut and starting positions, from which r²SCAN+rVV10 relaxed it. A reconstruction may have been missed, and no other thickness was tried.", "The remaining notes are on the crystal's structure and ground state.", "r²SCAN+rVV10 can give a metal moments that are too large, or that the real one lacks, and can choose the wrong order."], "caution": "Some of these results are doubtful; see the notes after them.", "values": {"surface_energy_J_per_m2": 1.24, "work_function_eV": 2.97, "tensile_surface_stress_averaged_over_directions_N_per_m": 0.3, "outer_atoms_move_out_from_slab_middle_A": {"Y": -0.34}}, "structure": {"cell": {"a": 3.63, "b": 5.02, "c": 11.316}, "sites": [["Y", "2a", 0, 0, 0], ["Y", "4i", 0, 0, 0.3515], ["C", "2d", 0.5, 0, 0.5]], "relaxed_in": "r²SCAN+rVV10", "starting_structure": "a calculated one from the Alexandria database", "slab": {"atoms": 32, "thickness_A": 12.1, "surface_cell": {"a": 3.63, "b": 18.84, "gamma": 90.0}}}, "ground_state": {"method": "r²SCAN+rVV10", "program": "dft", "energy_above_hull_meV_per_atom": 51, "magnetic_order": "antiferromagnetic"}, "notes_on_the_results": {"notes": ["The final run, on a finer mesh than the relaxation's, leaves forces of up to 0.16 eV/Å, so the moves are rough.", "Another cut of this face gives 1.27 J/m²."]}, "run_times": {"this_property": ["The learned potential PET-OMat, first guess at the structure, which DFT may not use (8 atoms): 8 s on 4 vCPUs (AMD EPYC).", "The learned potential PET-OMat, screening and relaxations of candidate slabs, 3 runs (at most 96 atoms): from 40 s (1 face) to 4.4 min (14 faces) on 16 vCPUs (AMD EPYC), summing to 6.2 min.", "r²SCAN+rVV10 relaxation in a fixed cell (8 atoms, 80 k-points, spin-polarised, cell with vacuum, 5 steps): 72 s on 4 vCPUs (Intel Xeon 6975P-C).", "r²SCAN+rVV10 relaxation in a fixed cell, 4 runs (spin-polarised, cell with vacuum, 5 steps): from 1.9 min (24 atoms, 30 k-points) to 11 min (32 atoms, 20 k-points) on 16 vCPUs, summing to 20 min.", "r²SCAN+rVV10 single point (8 atoms, 165 k-points, spin-polarised, cell with vacuum): 1.9 min on 4 vCPUs (Intel Xeon 6975P-C).", "r²SCAN+rVV10 single point, 7 runs (spin-polarised): from 17 s (8 atoms, 1,125 k-points) to 12 min (32 atoms, 45 k-points, cell with vacuum) on 16 vCPUs, summing to 28 min.", "Together these used 15 vCPU-hours.", "These runs were for 5 cuts of its faces together."]}}